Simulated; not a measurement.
{"formula": "SrAgAs", "space_group": "P6_3/mmc", "property": "electric field gradients and quadrupole couplings", "method": {"name": "r²SCAN", "program": "dft", "known_error": "In our tests on 74 crystals, 83 quadrupole couplings of various elements lay typically 10% from the measured ones, and within 25% four times in five, though small ones can be far off."}, "notes": ["The gradients are for atoms at rest. Vzz is the tensor's principal value of largest size. A coupling is the size of eQVzz/h, for the isotope's tabulated quadrupole moment Q (Stone, IAEA, INDC(NDS)-0833, 2021)."], "caution": "The crystal's structure or ground state is in some doubt; see the notes after the results.", "values": {"sites": {"Sr": {"Vzz_1e21_V_per_m2": -0.117, "asymmetry": 0.0, "isotope": "87Sr", "quadrupole_coupling_size_MHz": 0.862, "highest_NQR_line_MHz": 0.144}, "Ag": {"Vzz_1e21_V_per_m2": 19.2, "asymmetry": 0.0}, "As": {"Vzz_1e21_V_per_m2": -8.87, "asymmetry": 0.0, "Vzz_axis": "along c", "isotope": "75As", "quadrupole_coupling_size_MHz": 66.7, "highest_NQR_line_MHz": 33.4}}}, "structure": {"cell": {"a": 4.537, "c": 8.382}, "sites": [["Sr", "2a", 0, 0, 0], ["Ag", "2c", "1/3", "2/3", 0.25], ["As", "2d", "1/3", "2/3", 0.75]], "relaxed_in": "r²SCAN", "starting_structure": "a calculated one from the Open Quantum Materials Database"}, "ground_state": {"method": "r²SCAN", "program": "dft", "energy_above_hull_meV_per_atom": 0, "magnetic_order": "none"}, "notes_on_the_results": {"notes": ["By Löwdin's projections, As's p orbital along the axis of Vzz holds 1.48 electrons, and the two across it 1.34 each on average. These counts move charge from anions to cations, so they compare only between sites with like neighbours, and to about 0.03 electron. In our tests an imbalance of under 0.2 electron followed the gradient poorly.", "The remaining notes are on the crystal's structure and ground state.", "The crystal's relaxation began in space group P6_3mc with 6 atoms in the primitive cell, and ended within 0.03 Å of the higher symmetry of space group P6_3/mmc.", "Learned potentials relaxed some other structures of this formula and put them higher, and DFT didn't calculate them, so one may still be lower.", "In r²SCAN, a gap as narrow as this crystal's is often half the real one, or less."]}, "run_times": {"this_property": ["r²SCAN single point with electric field gradients (6 atoms, 320 k-points): 5 s on 4 vCPUs (AMD EPYC).", "r²SCAN single point (6 atoms, 320 k-points): 8 s on 4 vCPUs (AMD EPYC).", "Together these used 52 vCPU-seconds."]}}